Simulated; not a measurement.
{"formula": "SrLu2O4", "space_group": "Cmcm", "property": "lattice thermal conductivity", "of": {"temperature_K": 600}, "method": {"name": "the phonons' Boltzmann equation with three-phonon, four-phonon and isotope scattering, and wave-like tunnelling between branches, on forces from r²SCAN", "program": "The DFT code, phono3py 4.13 and FourPhonon 1.3, with our own scripts for the force constants", "known_error": "In our test of r²SCAN near 300 K on 7 crystals with such strongly damped phonons, it was typically a factor of 1.4 from the measured value, and mostly too low."}, "notes": ["The crystal is taken as perfectly ordered, and any mixing of its elements on one kind of site, as in a solid solution, would usually lower the conductivity, and greatly if their masses differ widely.", "The conductivity is a mean over directions, for the perfect lattice as it is at 0 K, whether or not that survives to this temperature.", "The force constants were fitted to the forces in 100 randomly displaced supercells, with Born charges found by perturbation theory with r²SCAN.", "The strongest bonds set the cubic forces' share, which says little of a loosely held atom.", "The carriers' medians are weighted by the heat that each mode carries, and that of the free path needn't be the product of the other two. These medians follow whichever modes still carry the heat, so more scattering can raise them.", "Branches are counted from the lowest at each wavevector.", "The phonons' mesh has 650 wavevectors, and a listed mode's share of the heat is that of all its equivalent wavevectors together. The modes nearest Γ also stand for the longer waves that the mesh misses, so their shares, and those of the lowest frequencies, depend on the mesh.", "Tunnelling between branches is in the conductivity, and is left out of the shares of the heat and of the medians.", "The grains' walls are taken to scatter every phonon. The values by axis within one grain have the bulk crystal's tunnelling.", "Wavevectors q are in the reciprocal axes of the conventional cell.", "The remaining notes are on the crystal's structure and ground state.", "The gap in r²SCAN is typically 20 to 30% too narrow, by our tests."], "caution": "Some of these results are doubtful; see the notes after them.", "values": {"conductivity_W_per_m_K": 4.2, "conductivity_by_axis_W_per_m_K": {"a": 5.7, "b": 3.8, "c": 3.1}, "isotopically_pure_conductivity_W_per_m_K": 4.2, "conductivity_in_100_nm_grains_W_per_m_K": 3.4, "conductivity_by_axis_within_one_100_nm_grain_W_per_m_K": {"a": 5.0, "b": 2.8, "c": 2.4}, "frequency_below_which_heat_is_carried_in_100_nm_grains_cm-1": {"50%": 89, "90%": 192}, "percent_of_heat_by_the_lowest_three_branches_in_100_nm_grains": 36, "lattice_thermal_diffusivity_mm2_per_s": 1.5, "isochoric_heat_capacity_MJ_per_m3_K": 2.8, "heat_carriers": {"median_free_path_nm": 12, "median_speed_km_per_s": 2.5, "median_lifetime_ps": 4.5, "percent_of_heat_capacity_that_carries_half_the_heat": 1.7}, "frequency_below_which_heat_is_carried_cm-1": {"50%": 71, "90%": 173}, "percent_of_heat_by_frequency_cm-1": {"0 to 50": 34, "50 to 100": 30, "100 to 150": 22, "150 to 200": 8, "200 to 250": 2, "250 to 300": 1, "over 300": 5}, "percent_of_heat_by_branch": {"1": 13, "2": 16, "3": 16, "4": 9, "5": 6, "6": 2, "7 to 42": 37}, "modes_that_carry_the_most_heat": [{"branch": 3, "at": "q = (0, 1/5, 0)", "equivalent_wavevectors": 2, "frequency_cm-1": 33, "speed_km_per_s": 5.3, "lifetime_ps": 45, "percent_of_heat": 3.7}, {"branch": 3, "at": "q = (0, 0, 1/5)", "equivalent_wavevectors": 2, "frequency_cm-1": 31, "speed_km_per_s": 5.0, "lifetime_ps": 36, "percent_of_heat": 2.6}, {"branch": 4, "at": "q = (0, 1/5, 1/5)", "equivalent_wavevectors": 4, "frequency_cm-1": 47, "speed_km_per_s": 5.2, "lifetime_ps": 18, "percent_of_heat": 2.5}, {"branch": 2, "at": "q = (1/13, 1/5, 1/5)", "equivalent_wavevectors": 8, "frequency_cm-1": 40, "speed_km_per_s": 3.3, "lifetime_ps": 17, "percent_of_heat": 1.9}, {"branch": 1, "at": "q = (0, 1/5, 1/5)", "equivalent_wavevectors": 4, "frequency_cm-1": 22, "speed_km_per_s": 2.5, "lifetime_ps": 58, "percent_of_heat": 1.8}, {"branch": 2, "at": "q = (1/13, 0, 1/5)", "equivalent_wavevectors": 4, "frequency_cm-1": 31, "speed_km_per_s": 3.3, "lifetime_ps": 26, "percent_of_heat": 1.7}, {"branch": 2, "at": "q = (1/13, 1/5, 0)", "equivalent_wavevectors": 4, "frequency_cm-1": 33, "speed_km_per_s": 3.2, "lifetime_ps": 27, "percent_of_heat": 1.7}, {"branch": 3, "at": "q = (1/13, 0, 0)", "equivalent_wavevectors": 2, "frequency_cm-1": 45, "speed_km_per_s": 5.7, "lifetime_ps": 13, "percent_of_heat": 1.6}], "heat_capacity_weighted_anharmonic_linewidth_percent_of_frequency": 4.4, "cubic_forces_at_classical_thermal_displacements_percent_of_harmonic": 22, "four_phonon_percent_of_heat_carrying_phonons_scattering": 13, "tunnelling_percent_of_conductivity": 11}, "structure": {"cell": {"a": 3.295, "b": 10.907, "c": 10.968}, "sites": [["Sr", "4c", 0, 0.113, 0.25], ["Lu", "8f", 0, 0.3667, 0.0721], ["O", "4a", 0, 0, 0], ["O", "4c", 0, 0.4487, 0.25], ["O", "8f", 0, 0.2639, 0.6077]], "relaxed_in": "r²SCAN", "starting_structure": "a calculated one from the Materials Project"}, "ground_state": {"method": "r²SCAN", "program": "dft", "energy_above_hull_meV_per_atom": 33, "magnetic_order": "none"}, "notes_on_the_results": {"notes": ["The conductivity would be 15% higher without four-phonon scattering, and 2% lower in the relaxation-time approximation.", "Our own correction for the longest sound waves, which phono3py's mesh samples poorly, gives 9% of the conductivity.", "Tunnelling isn't calculated again for the mean values without four-phonon scattering, with one isotope of each element and in grains, but is held at 0.47 W/(m K).", "By the fitted force constants, the lowest optical mode at Γ is 45 cm⁻¹, moving the atoms mostly along a, with 93% of its kinetic energy on Lu; and the lowest mode of the waves that double the cell, at q = (0, 0, 1/2), is 32 cm⁻¹, moving the atoms mostly along a, with 80% of its kinetic energy on Lu, 10% on Sr and 10% on O. Under 40 cm⁻¹ the fit can be off by tens of cm⁻¹, and can hide a weak instability.", "At 600 K its phonons are strongly damped. Heat then also shifts their frequencies, which is left out, and can change the value by a third or more.", "A separate calculation of its harmonic spectrum, by frozen waves, found no imaginary mode at its own wavevectors.", "The remaining notes are on the crystal's structure and ground state.", "The crystal lies 33 meV per atom above another structure of this formula, one from the Materials Project in space group Pnma."]}, "run_times": {"this_property": ["Drawing of randomly displaced supercells: 1 s on 4 vCPUs (AMD EPYC).", "r²SCAN single point, 38 runs: from 13 s (70 atoms, 2 k-points) to 43 s (56 atoms, 6 k-points) on 4 vCPUs (AMD EPYC), summing to 17 min.", "r²SCAN single point, 66 runs: from 10 s (70 atoms, 4 k-points) to 39 s (70 atoms, 12 k-points) on 16 vCPUs (AMD EPYC), summing to 19 min.", "r²SCAN DFPT permittivity and Born charges with their ground state (14 atoms, 81 k-points, further k-points of its own for the field's response): 20 s on 16 vCPUs (AMD EPYC).", "phono3py and FourPhonon, phonon Boltzmann transport with three-phonon scattering and randomly sampled four-phonon processes, after a fit of force constants to given forces (14 atoms, 650 three-phonon q-points): 3.4 min on 16 vCPUs (Intel Xeon).", "Together these used 7.2 vCPU-hours."]}}